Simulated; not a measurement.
{"formula": "RbNaThBr6", "space_group": "P-31c", "property": "refractive index and optical absorption", "method": {"name": "r²SCAN+rVV10 by independent particles, moved to HSE06's gap, without excitons, local fields, phonons or spin–orbit coupling", "program": "dft", "known_error": "In our tests on 54 crystals with direct gaps over 1.2 eV, it missed the refractive index measured below the gap by 3% on average, while Abbe numbers were about a quarter too high, and absorption near the edge was often only half the measured."}, "notes": ["The onsets rest on HSE06's gap, which is too narrow in such halides, and leave out excitons, which lower a real edge and so take back part of that error. In our tests on five, that gap lay from 1.5 eV under the measured edge of absorption to 0.3 above it.", "Coordinates of k are in the reciprocal axes of the conventional cell.", "The remaining notes are on the crystal's structure and ground state.", "The gap of a halide in r²SCAN+rVV10 is typically 25 to 35% too narrow, by our tests.", "With spin–orbit coupling a gap in r²SCAN+rVV10 is usually too narrow, so it needn't be nearer the real one than the gap without."], "caution": "Some of these results are doubtful; see the notes after them.", "structure": {"cell": {"a": 7.519, "c": 14.099}, "sites": [["Rb", "2b", 0, 0, 0], ["Na", "2c", "1/3", "2/3", 0.25], ["Th", "2d", "2/3", "1/3", 0.25], ["Br", "12i", 0.0092, 0.3774, 0.6327]], "relaxed_in": "r²SCAN+rVV10", "starting_structure": "a calculated one from the Alexandria database"}, "values": {"refractive_index_at_long_wavelengths": 1.7, "electronic_permittivity": 2.9, "refractive_index_at_589_nm": 1.73, "birefringence_at_long_wavelengths": 0.004, "birefringence_at_589_nm": 0.004, "abbe_number": 34, "onset_of_direct_absorption_at_1_per_μm_eV": 5.81, "onset_above_band_gap_eV": 0.08, "onset_of_direct_absorption_at_10_per_μm_eV": 5.88, "direct_absorption_at_589_nm_per_μm": 0, "efficiency_of_an_ideal_solar_cell_0.5_μm_thick_by_direct_absorption_percent": 0.0}, "ground_state": {"method": "r²SCAN+rVV10", "program": "dft", "energy_above_hull_meV_per_atom": 39, "magnetic_order": "none"}, "notes_on_the_results": {"notes": ["Every transition is moved up by 1.16 eV, which makes the least direct gap 5.74 eV, as in HSE06. That is also its band gap, to within 0.02 eV.", "The transition across r²SCAN+rVV10's least direct gap, at a point near k = (0.2, 0.2, 0.33), is forbidden or nearly so: its Kane energy 2|p|²/m is under 0.01 eV. The first transition at that point whose mean Kane energy is 1 eV or more lies 0.34 eV higher.", "The polarisations' onsets lie close together: their spread, from where one reaches 1 per μm to where all do, is 0.07 eV.", "Up to 13 eV, the mean ε₂, smoothed by 0.1 eV, has 5 peaks, of which the lowest in energy and the most prominent are 2.3 at 6.1 eV, 4.7 at 6.9 eV, 2.7 at 8.1 eV and 4.2 at 9.1 eV.", "Spin–orbit coupling, which is left out, narrows the least direct gap by 0.15 eV, and may move the onsets by as much."]}, "run_times": {"this_property": ["HSE06 single point with band energies (18 atoms, 12 k-points, bands at 3 k-points): 44 s on 16 vCPUs (Intel Xeon).", "r²SCAN+rVV10 single point with independent-particle optics (18 atoms, 32 k-points, 212 bands, k·p interpolation between the k-points): 2.5 min on 4 vCPUs (Intel Xeon).", "r²SCAN+rVV10 single point with independent-particle optics (18 atoms, 32 k-points, 1 k-point for the optics, 85 empty bands): 61 s on 4 vCPUs (Intel Xeon).", "Together these used 26 vCPU-minutes."]}}